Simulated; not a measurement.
{"formula": "La2SiO5", "space_group": "P2_1/c", "property": "point defect", "of": {"defect": "P on Si's site"}, "method": {"name": "r²SCAN supercell at one k-point, searched from several starting structures in PBEsol, corrected for its size, and set against HSE06's band edges", "program": "VASP 6.6.1, with our DFT code for the band edges and the permittivity, and pydefect 0.10.1 for the correction", "known_error": "Twenty donors' levels were 0.15 eV from measured ones on average, but the seven deeper than 0.1 eV were 0.4 off and the worst 1.4; formation energies were 0.5 eV off for Schottky and Frenkel pairs, nearly all in halides, and a like calculation of neutral oxygen vacancies was 0.8 eV off."}, "notes": ["Charges from +1 to −3 were calculated, in a supercell of 64 atoms whose images lie 9.7 Å apart. There, at one mean-value k-point, away from Γ, VASP relaxed 18 defect structures with PBEsol, and then, with r²SCAN, the best at each charge that the defect held. A relaxation stops, often at its first step in the second functional, once it is predicted to gain under 4 meV more in the first or 8 meV in the second, and that gain is counted. One that runs out of steps may have up to 50 meV left. The size correction (after Kumagai and Oba) uses a static permittivity of 13.3 to 15.9 by axis.", "Only the nearest neighbours are listed, so longer bonds may be left out.", "The remaining notes are on the crystal's structure and ground state.", "The gap in r²SCAN is typically 20 to 30% too narrow, by our tests."], "caution": "Some of these results are doubtful; see the notes after them.", "values": {"stable_charges": null, "transition_levels": null, "formation_energy_with_fermi_level_at_valence_band_top_eV": null, "formation_energy_with_fermi_level_in_mid_gap_eV": null}, "structure": {"cell": {"a": 9.307, "b": 7.591, "c": 7.023, "beta": 108.86}, "sites": [["La", "4e", 0.0106, 0.125, 0.233], ["La", "4e", 0.3895, 0.1566, 0.0947], ["Si", "4e", 0.299, 0.5755, 0.0421], ["O", "4e", 0.112, 0.1269, 0.9531], ["O", "4e", 0.1207, 0.6313, 0.9944], ["O", "4e", 0.2916, 0.0725, 0.3674], ["O", "4e", 0.3656, 0.0372, 0.7515], ["O", "4e", 0.4087, 0.7412, 0.0529]], "relaxed_in": "r²SCAN", "starting_structure": "a calculated one from the Materials Project"}, "ground_state": {"method": "r²SCAN", "program": "our DFT code", "energy_above_hull_meV_per_atom": 0, "magnetic_order": "none"}, "notes_on_the_results": {"notes": ["The band edges are HSE06's, by our DFT code, 6.2 eV apart. Aligned by the mean electrostatic potential, HSE06's valence-band top lies 0.71 eV below r²SCAN's, and its conduction-band bottom 0.40 eV above r²SCAN's, whose gap is 5.13 eV with the supercell's settings. Unless it is said below, a deep level stays put while those edges move, so its depth changes by that edge's shift.", "The defect's levels aren't settled, since at a charge of −3 the whole cell rearranged. Started from the same rearrangement, the perfect supercell gains nothing that matters in PBEsol, so the rearrangement is the defect's own, and reaches too far for this cell.", "The study goes on without counting those runs of the defect, so none of the numbers below is settled. As the Fermi level rises through the gap, the defect's charge goes from +1 to −1, then −3. (+1/−1) lies 4.87 eV above the valence-band top and 1.36 eV below the conduction-band bottom. It takes more than one electron at once (negative U), and there the charge 0 lies 0.20 eV higher with its electron self-trapped (and its self-interaction taken out). (−1/−3) lies 5.60 eV above the valence-band top and 0.63 eV below the conduction-band bottom. It takes more than one electron at once (negative U), and there the charge −2 lies 0.26 eV higher. A missing state could only deepen the donor level.", "At a charge of +1, it has 4 O at 1.52 to 1.55 Å, where Si had 4 O at 1.61 to 1.65 Å. At a charge of −1, it has 3 O at 1.56 to 1.62 Å, where Si had 4 O at 1.61 to 1.65 Å, and lies 1.1 Å off the site. At a charge of −3, it has 2 O at 1.60 to 1.63 Å, where Si had 4 O at 1.61 to 1.65 Å, and lies 1.4 Å off the site.", "Formation energy, not settled: −0.57 eV with the Fermi level in mid-gap (−3.68 eV at the valence-band top and −1.43 eV at the conduction-band bottom), under the conditions of growth that favour the defect most, with chemical potentials, counted from the elements at 0 K, of −0.36 eV for P and −2.07 eV for Si, in equilibrium with solid La₄P₃O₄ (structure by analogy), solid LaPO₄ from the Materials Project and solid La₃O₃(PO₄) from the Materials Project. Where the energy is below zero, the defect would form until it had moved the Fermi level.", "At a charge of 0 the defect can capture a hole from the valence-band top, which frees 5.07 eV. Its luminescence isn't settled, since its levels aren't, so these numbers are only for information. The atoms then move, by 3.9 amu^½ Å in mass-weighted distance, and give 0.99 eV to phonons, so the emission peaks at 4.09 eV. Of that relaxation, 0.34 eV is the correction for the cell's size, mostly for the ions' polarisation beyond it. The motion and its forces are only those within the cell. By the forces that set off that motion, the phonons' mean energy is 54 meV, and so the Huang–Rhys factor is 18. That makes the band 0.54 eV wide at half its height in the cold, and 0.62 eV at 300 K. The two states' parabolas cross 4.2 eV up, which is the classical barrier to capture without light. Any error in HSE06's gap passes into these energies. This capture is at the level (+1/0), 5.07 eV above the valence-band top and 1.16 eV below the conduction-band bottom. That isn't among the levels above, since the state at a charge of 0 misses being stable by 0.20 eV where it comes nearest. In that state the electron traps itself. It is shared by two La, which close from 3.63 to 3.29 Å and hold 48% and 46% of its orbital.", "At a charge of −3 at least one starting structure didn't settle, or rearranged the whole cell, and is left out. Much of the conduction-band bottom lies on La, whose 4f levels r²SCAN misplaces, so the defect's levels are less sure than usual.", "These further numbers aren't settled. Another state at a charge of −3 isn't counted, since the whole cell rearranged. If it is counted, then by r²SCAN's own states, at +1, 0, −1, −2 and −3, without the trapped one, (−1/−3) lies 0.73 eV below the conduction-band bottom.", "The remaining notes are on the crystal's structure and ground state.", "Learned potentials relaxed some other structures of this formula and put them higher, and DFT didn't calculate them, so one may still be lower."]}, "run_times": {"this_property": ["Our DFT code, r²SCAN single point (32 atoms, 24 k-points): 11 s on 4 vCPUs (AMD EPYC).", "Our DFT code, HSE06 single point with band energies (32 atoms, 12 k-points, bands at 4 k-points): 3.3 min on 16 vCPUs (AMD EPYC).", "Our DFT code, r²SCAN single point with band energies (32 atoms, 54 k-points, bands at 4 k-points): 13 s on 16 vCPUs (Intel Xeon).", "Our DFT code, r²SCAN DFPT Γ-point phonons, permittivity and Born charges with their ground state (32 atoms, 24 k-points, further k-points of its own for the field's response): 65 s on 16 vCPUs (AMD EPYC).", "pydefect, finite-size charge corrections, 28 runs: 2 to 5 s each on 4 vCPUs, summing to 73 s.", "Its runs, timed or not, include those on the perfect crystal, and any on an element, but not those behind its hull of competing phases."]}}